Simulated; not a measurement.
{"formula": "Sr3LaZnRuO8", "space_group": "Amm2", "property": "dielectric response", "method": {"name": "r²SCAN finite displacements for the vibrations and the Born charges, by forces and Berry phases, and HSE06 perturbation theory for the electronic permittivity, at 0 K, in its magnetic order and averaged over that order's domains", "program": "dft", "known_error": "In our tests of this method on magnetic insulators in which HSE06 gave a value, most of them with a U, the electronic permittivity was typically 5% from the measured one (12 crystals, whose mean errors reached 10%), and the static one typically 7% (15, many measured at room temperature, whose mean errors reached 21%), but no tested crystal had a moment on a 4d or 5d metal."}, "notes": ["Perturbation theory here doesn't take r²SCAN with spin, so the electronic permittivity is HSE06's, on the same structure.", "The indices and the reflectance, at normal incidence, hold well below the gap and above the vibrations, and the polarisability is by Clausius and Mossotti's relation. A single permittivity is a mean over directions, and the single index and the reflectance follow from the mean electronic permittivity. The principal indices are listed lowest first, and the birefringence is their spread.", "Tensors have x along a and y in the plane of a and b, and a Born tensor is that of the atom at its site's listed position, with a row for each direction of the field. An element's sites are numbered in the structure's order.", "The listed frequencies are harmonic, at Γ and transverse, with each degenerate set given once, and a negative one is imaginary. Stability away from Γ wasn't calculated.", "The remaining notes are on the crystal's structure and ground state.", "r²SCAN can choose the wrong magnetic order, or give one to a crystal that really has none."], "caution": "Some of these results are doubtful; see the notes after them.", "structure": {"cell": {"a": 5.56, "b": 5.541, "c": 12.577}, "sites": [["Sr", "2a", 0, 0, 0], ["Sr", "2a", 0, 0, 0.2842], ["Sr", "2b", 0.5, 0, 0.4975], ["La", "2b", 0.5, 0, 0.7844], ["Zn", "2b", 0.5, 0, 0.1411], ["Ru", "2a", 0, 0, 0.6394], ["O", "2a", 0, 0, 0.4828], ["O", "2a", 0, 0, 0.8019], ["O", "2b", 0.5, 0, 0.3087], ["O", "2b", 0.5, 0, 0.9638], ["O", "8f", 0.2454, 0.2427, 0.643]], "relaxed_in": "r²SCAN", "starting_structure": "a calculated one from the Materials Project"}, "values": {"static_permittivity": null, "electronic_permittivity": 4.53, "ionic_permittivity": null, "refractive_index": 2.13, "principal_refractive_indices": [2.111, 2.126, 2.148], "birefringence": 0.037, "reflectance_below_the_gap": 0.13, "electronic_polarisability_Å3_per_formula_unit": 25.0, "static_permittivity_tensor": null, "electronic_permittivity_tensor": [[4.61, 0, 0], [0, 4.52, 0], [0, 0, 4.46]], "born_charges_e": [{"site": "Sr1", "mean": 2.56, "tensor": [[2.07, 0, 0], [0, 2.77, 0], [0, 0, 2.83]]}, {"site": "Sr2", "mean": 2.55, "tensor": [[2.12, 0, 0], [0, 2.75, 0], [0, 0, 2.78]]}, {"site": "Sr3", "mean": 2.41, "tensor": [[2.56, 0, 0], [0, 1.96, 0], [0, 0, 2.71]]}, {"site": "La", "mean": 4.03, "tensor": [[4.17, 0, 0], [0, 3.35, 0], [0, 0, 4.59]]}, {"site": "Zn", "mean": 2.97, "tensor": [[3.19, 0, 0], [0, 3.23, 0], [0, 0, 2.48]]}, {"site": "Ru", "mean": 5.51, "tensor": [[5.98, 0, 0], [0, 5.54, 0], [0, 0, 5.02]]}, {"site": "O1", "mean": -2.33, "tensor": [[-1.61, 0, 0], [0, -1.55, 0], [0, 0, -3.84]]}, {"site": "O2", "mean": -2.41, "tensor": [[-2.16, 0, 0], [0, -1.57, 0], [0, 0, -3.49]]}, {"site": "O3", "mean": -2.62, "tensor": [[-2.23, 0, 0], [0, -3.01, 0], [0, 0, -2.62]]}, {"site": "O4", "mean": -2.66, "tensor": [[-2.04, 0, 0], [0, -2.15, 0], [0, 0, -3.8]]}, {"site": "O5", "mean": -2.5, "tensor": [[-3.01, -1.03, -0.18], [-1.04, -2.82, 0.02], [-0.11, 0.1, -1.66]]}], "infrared_active_frequencies_cm-1": [-96, -38, 92, 103, 106, 115, 125, 137, 138, 140, 146, 168, 168, 190, 193, 211, 220, 226, 239, 240, 246, 270, 292, 313, 348, 362, 371, 374, 400, 453, 469, 479, 559, 656, 659, 771], "permittivity_that_each_adds": null, "other_optical_frequencies_cm-1": [117, 267, 609], "highest_polar_longitudinal_frequency_cm-1": 771}, "ground_state": {"method": "r²SCAN", "program": "dft", "energy_above_hull_meV_per_atom": 5, "magnetic_order": "antiferromagnetic"}, "notes_on_the_results": {"notes": ["The static permittivity is too unsure to count as a result. A vibration at Γ is imaginary, at 96i cm⁻¹, so in r²SCAN the crystal would distort, unless zero-point motion or heat holds it. The ions' response holds only at a minimum. Moving the atoms along the vibration at 96i cm⁻¹ would lower the space group to Pm. From the electrons and the real vibrations alone, the static permittivity would be 25.8 along a, 20.1 along b and 18.6 along c, with a mean of 21.5. That leaves out a polar vibration that came out imaginary or at zero, so a real crystal's value may be far higher for a field along that vibration's dipole.", "The lowest optical vibration's kinetic energy is 55% O and 42% La, and the highest one's 100% O.", "By site, the lowest vibration's kinetic energy is 47% O3 and 42% La.", "Where the gap without exact exchange is narrow or closed, as it is here, HSE06's electronic permittivity can be far off.", "For comparison, the crystal was relaxed again and calculated wholly in PBEsol, with a U of 3.5 eV on Ru. Its volume there is 1.7% smaller. Its gap on the k-mesh is then 1.20 eV. That gives a mean electronic permittivity of 5.60 and no firm static one, with the lowest vibration at 110i cm⁻¹. That relaxation, and any run in PBEsol with phonons or Berry phases, count in this record's times, but not in its values.", "The remaining notes are on the crystal's structure and ground state.", "Without a U, the gap in r²SCAN of a compound with moments on an open d shell can be several times too narrow.", "The ground state leaves out spin–orbit coupling, which is strong on Ru, and can change or remove the moments, and with them the order and any gap."]}, "run_times": {"this_property": ["r²SCAN finite-difference Γ-point phonons with their ground state (28 atoms, 36 k-points, spin-polarised): 11 min on 16 vCPUs (AMD EPYC).", "r²SCAN single point with Berry-phase polarisation, 53 runs (28 atoms, 80 k-points, spin-polarised): 30 to 72 s each on 16 vCPUs (AMD EPYC), summing to 42 min.", "HSE06 single point (28 atoms, 12 k-points, spin-polarised): 44 s on 16 vCPUs (AMD EPYC).", "HSE06 DFPT permittivity and Born charges with their ground state (28 atoms, 12 k-points, further k-points of its own for the field's response, spin-polarised): 8.4 min on 32 vCPUs (AMD EPYC).", "PBEsol+U single point (28 atoms, 24 k-points, spin-polarised): 35 s on 4 vCPUs (AMD EPYC).", "PBEsol+U single point (28 atoms, 120 k-points, spin-polarised): 43 s on 16 vCPUs (AMD EPYC).", "PBEsol+U relaxation (28 atoms, 24 k-points, spin-polarised, 7 steps): 19 s on 16 vCPUs (AMD EPYC).", "PBEsol+U single point with band energies, 2 runs (28 atoms, 120 k-points, spin-polarised): 47 s (bands at 34 k-points) and 56 s (bands at 63 k-points) on 16 vCPUs (AMD EPYC).", "PBEsol+U DFPT Γ-point phonons, permittivity and Born charges with their ground state (28 atoms, 60 k-points, further k-points of its own for the field's response, spin-polarised): 4.9 min on 16 vCPUs (AMD EPYC).", "Together these used 21 vCPU-hours."]}}